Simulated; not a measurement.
{"series": "Monolayers of CuInP₂S₆'s type, with Cu, In and X", "what_changes": "the element X", "about": "These values are gathered from the members' own records, and the series may have further members that aren't given here. A pair of members is compared in the methods that have both. The methods disagree on it if two put it in opposite orders, each by more than any stated margin, and it's otherwise too close to tell if one is within that margin. Signs are counted likewise. A percentage is null where the mean size is within the margin. Agreement between methods doesn't show that they're right.", "quantities": [{"quantity": "the size of the polarisation, in pC/m", "methods_and_checks": ["Plane-wave PAW DFT in VASP, for free-standing layers with static nuclei, each in its method's own structure. Any values in HSE06 or the RPA are instead single points on the r²SCAN+rVV10 structures. Each layer's type of structure is assumed, and it may never have been made in that form. The cell is hexagonal, with 10 atoms. The polar shift is the height of the mobile ion (Cu or Ag) over the middle of the chalcogens' two planes. The barrier is the top of the path over the polar form, with that form's lattice held. Polarisations, energies and gaps weren't checked against measurements. r²SCAN+rVV10's polar displacements are 21% off those measured in bulk crystals."], "members": [{"member": "CuInP₂Se₆", "note": "In r²SCAN+rVV10 and r²SCAN another form lies lower.", "r²SCAN+rVV10": 3.31, "r²SCAN": 3.39, "PBEsol": 2.8, "LDA": 2.76, "HSE06": 3.32}, {"member": "CuInP₂S₆", "note": "In r²SCAN+rVV10, r²SCAN, PBEsol and LDA another form lies lower.", "r²SCAN+rVV10": 4.29, "r²SCAN": 4.47, "PBEsol": 3.68, "LDA": 3.52, "HSE06": 4.38}], "agreement": {"margin": 0.1, "all methods": {"on_each_member's_sign": {"agree": 2, "disagree": 0}, "on_each_pair's_order": {"agree": 1, "disagree": 0}}, "r²SCAN against r²SCAN+rVV10": {"on_each_member's_sign": {"agree": 2, "disagree": 0}, "on_each_pair's_order": {"agree": 1, "disagree": 0}, "mean_difference": 0.13, "mean_absolute_difference_as_percent_of_the_mean_size": 3.4, "mean_absolute_difference_in_changes_between_members_as_percent_of_their_mean_size": 10.2}, "PBEsol against r²SCAN+rVV10": {"on_each_member's_sign": {"agree": 2, "disagree": 0}, "on_each_pair's_order": {"agree": 1, "disagree": 0}, "mean_difference": -0.56, "mean_absolute_difference_as_percent_of_the_mean_size": 14.7, "mean_absolute_difference_in_changes_between_members_as_percent_of_their_mean_size": 10.2}, "LDA against r²SCAN+rVV10": {"on_each_member's_sign": {"agree": 2, "disagree": 0}, "on_each_pair's_order": {"agree": 1, "disagree": 0}, "mean_difference": -0.66, "mean_absolute_difference_as_percent_of_the_mean_size": 17.4, "mean_absolute_difference_in_changes_between_members_as_percent_of_their_mean_size": 22.4}, "HSE06 against r²SCAN+rVV10": {"on_each_member's_sign": {"agree": 2, "disagree": 0}, "on_each_pair's_order": {"agree": 1, "disagree": 0}, "mean_difference": 0.05, "mean_absolute_difference_as_percent_of_the_mean_size": 1.3, "mean_absolute_difference_in_changes_between_members_as_percent_of_their_mean_size": 8.2}}}, {"quantity": "the barrier to uniform reversal with the lattice held, in meV per cell", "methods_and_checks": ["Plane-wave PAW DFT in VASP, for free-standing layers with static nuclei, each in its method's own structure. Any values in HSE06 or the RPA are instead single points on the r²SCAN+rVV10 structures. Each layer's type of structure is assumed, and it may never have been made in that form. The cell is hexagonal, with 10 atoms. The polar shift is the height of the mobile ion (Cu or Ag) over the middle of the chalcogens' two planes. The barrier is the top of the path over the polar form, with that form's lattice held. Polarisations, energies and gaps weren't checked against measurements. r²SCAN+rVV10's polar displacements are 21% off those measured in bulk crystals."], "members": [{"member": "CuInP₂Se₆", "note": "In r²SCAN+rVV10 and r²SCAN another form lies lower.", "r²SCAN+rVV10": 115.21, "r²SCAN": 159.54, "PBEsol": 62.8, "LDA": 55.05, "HSE06": 105.75}, {"member": "CuInP₂S₆", "note": "In r²SCAN+rVV10, r²SCAN, PBEsol and LDA another form lies lower.", "r²SCAN+rVV10": 245.99, "r²SCAN": 286.32, "PBEsol": 217.45, "LDA": 214.43, "HSE06": 243.3}], "agreement": {"margin": 0.5, "all methods": {"on_each_member's_sign": {"agree": 2, "disagree": 0}, "on_each_pair's_order": {"agree": 1, "disagree": 0}}, "r²SCAN against r²SCAN+rVV10": {"on_each_member's_sign": {"agree": 2, "disagree": 0}, "on_each_pair's_order": {"agree": 1, "disagree": 0}, "mean_difference": 42.3, "mean_absolute_difference_as_percent_of_the_mean_size": 23.4, "mean_absolute_difference_in_changes_between_members_as_percent_of_their_mean_size": 3.1}, "PBEsol against r²SCAN+rVV10": {"on_each_member's_sign": {"agree": 2, "disagree": 0}, "on_each_pair's_order": {"agree": 1, "disagree": 0}, "mean_difference": -40.5, "mean_absolute_difference_as_percent_of_the_mean_size": 22.4, "mean_absolute_difference_in_changes_between_members_as_percent_of_their_mean_size": 18.3}, "LDA against r²SCAN+rVV10": {"on_each_member's_sign": {"agree": 2, "disagree": 0}, "on_each_pair's_order": {"agree": 1, "disagree": 0}, "mean_difference": -45.9, "mean_absolute_difference_as_percent_of_the_mean_size": 25.4, "mean_absolute_difference_in_changes_between_members_as_percent_of_their_mean_size": 21.9}, "HSE06 against r²SCAN+rVV10": {"on_each_member's_sign": {"agree": 2, "disagree": 0}, "on_each_pair's_order": {"agree": 1, "disagree": 0}, "mean_difference": -6.07, "mean_absolute_difference_as_percent_of_the_mean_size": 3.4, "mean_absolute_difference_in_changes_between_members_as_percent_of_their_mean_size": 5.2}}}, {"quantity": "the energy with no polar shift over the polar form's, on that form's lattice, in meV per cell", "methods_and_checks": ["Plane-wave PAW DFT in VASP, for free-standing layers with static nuclei, each in its method's own structure. Any values in HSE06 or the RPA are instead single points on the r²SCAN+rVV10 structures. Each layer's type of structure is assumed, and it may never have been made in that form. The cell is hexagonal, with 10 atoms. The polar shift is the height of the mobile ion (Cu or Ag) over the middle of the chalcogens' two planes. The barrier is the top of the path over the polar form, with that form's lattice held. Polarisations, energies and gaps weren't checked against measurements. r²SCAN+rVV10's polar displacements are 21% off those measured in bulk crystals."], "members": [{"member": "CuInP₂Se₆", "note": "In r²SCAN+rVV10 and r²SCAN another form lies lower.", "r²SCAN+rVV10": 115.21, "r²SCAN": 165.54, "PBEsol": 61.0, "LDA": 50.81, "HSE06": 105.75}, {"member": "CuInP₂S₆", "note": "In r²SCAN+rVV10, r²SCAN, PBEsol and LDA another form lies lower.", "r²SCAN+rVV10": 255.25, "r²SCAN": 307.36, "PBEsol": 227.6, "LDA": 214.43, "HSE06": 235.96}], "agreement": {"margin": 0.5, "all methods": {"on_each_member's_sign": {"agree": 2, "disagree": 0}, "on_each_pair's_order": {"agree": 1, "disagree": 0}}, "r²SCAN against r²SCAN+rVV10": {"on_each_member's_sign": {"agree": 2, "disagree": 0}, "on_each_pair's_order": {"agree": 1, "disagree": 0}, "mean_difference": 51.2, "mean_absolute_difference_as_percent_of_the_mean_size": 27.7, "mean_absolute_difference_in_changes_between_members_as_percent_of_their_mean_size": 1.3}, "PBEsol against r²SCAN+rVV10": {"on_each_member's_sign": {"agree": 2, "disagree": 0}, "on_each_pair's_order": {"agree": 1, "disagree": 0}, "mean_difference": -40.9, "mean_absolute_difference_as_percent_of_the_mean_size": 22.1, "mean_absolute_difference_in_changes_between_members_as_percent_of_their_mean_size": 19.0}, "LDA against r²SCAN+rVV10": {"on_each_member's_sign": {"agree": 2, "disagree": 0}, "on_each_pair's_order": {"agree": 1, "disagree": 0}, "mean_difference": -52.6, "mean_absolute_difference_as_percent_of_the_mean_size": 28.4, "mean_absolute_difference_in_changes_between_members_as_percent_of_their_mean_size": 16.8}, "HSE06 against r²SCAN+rVV10": {"on_each_member's_sign": {"agree": 2, "disagree": 0}, "on_each_pair's_order": {"agree": 1, "disagree": 0}, "mean_difference": -14.4, "mean_absolute_difference_as_percent_of_the_mean_size": 7.8, "mean_absolute_difference_in_changes_between_members_as_percent_of_their_mean_size": 7.0}}}, {"quantity": "the polar shift, in Å", "methods_and_checks": ["Plane-wave PAW DFT in VASP, for free-standing layers with static nuclei, each in its method's own structure. Any values in HSE06 or the RPA are instead single points on the r²SCAN+rVV10 structures. Each layer's type of structure is assumed, and it may never have been made in that form. The cell is hexagonal, with 10 atoms. The polar shift is the height of the mobile ion (Cu or Ag) over the middle of the chalcogens' two planes. The barrier is the top of the path over the polar form, with that form's lattice held. Polarisations, energies and gaps weren't checked against measurements. r²SCAN+rVV10's polar displacements are 21% off those measured in bulk crystals."], "members": [{"member": "CuInP₂Se₆", "note": "In r²SCAN+rVV10 and r²SCAN another form lies lower.", "r²SCAN+rVV10": 1.304, "r²SCAN": 1.345, "PBEsol": 1.298, "LDA": 1.302}, {"member": "CuInP₂S₆", "note": "In r²SCAN+rVV10, r²SCAN, PBEsol and LDA another form lies lower.", "r²SCAN+rVV10": 1.361, "r²SCAN": 1.394, "PBEsol": 1.371, "LDA": 1.37}], "agreement": {"margin": 0.01, "all methods": {"on_each_member's_sign": {"agree": 2, "disagree": 0}, "on_each_pair's_order": {"agree": 1, "disagree": 0}}, "r²SCAN against r²SCAN+rVV10": {"on_each_member's_sign": {"agree": 2, "disagree": 0}, "on_each_pair's_order": {"agree": 1, "disagree": 0}, "mean_difference": 0.037, "mean_absolute_difference_as_percent_of_the_mean_size": 2.8, "mean_absolute_difference_in_changes_between_members_as_percent_of_their_mean_size": 14.0}, "PBEsol against r²SCAN+rVV10": {"on_each_member's_sign": {"agree": 2, "disagree": 0}, "on_each_pair's_order": {"agree": 1, "disagree": 0}, "mean_difference": 0.002, "mean_absolute_difference_as_percent_of_the_mean_size": 0.6, "mean_absolute_difference_in_changes_between_members_as_percent_of_their_mean_size": 28.1}, "LDA against r²SCAN+rVV10": {"on_each_member's_sign": {"agree": 2, "disagree": 0}, "on_each_pair's_order": {"agree": 1, "disagree": 0}, "mean_difference": 0.0035, "mean_absolute_difference_as_percent_of_the_mean_size": 0.4, "mean_absolute_difference_in_changes_between_members_as_percent_of_their_mean_size": 19.3}}}, {"quantity": "the gap, in eV", "methods_and_checks": ["Plane-wave PAW DFT in VASP, for free-standing layers with static nuclei, each in its method's own structure. Any values in HSE06 or the RPA are instead single points on the r²SCAN+rVV10 structures. Each layer's type of structure is assumed, and it may never have been made in that form. The cell is hexagonal, with 10 atoms. The polar shift is the height of the mobile ion (Cu or Ag) over the middle of the chalcogens' two planes. The barrier is the top of the path over the polar form, with that form's lattice held. Polarisations, energies and gaps weren't checked against measurements. r²SCAN+rVV10's polar displacements are 21% off those measured in bulk crystals."], "members": [{"member": "CuInP₂Se₆", "note": "In r²SCAN+rVV10 and r²SCAN another form lies lower.", "r²SCAN+rVV10": 1.411, "r²SCAN": 1.393, "PBEsol": 1.002, "PBEsol with spin–orbit coupling": 0.946, "LDA": 0.973, "HSE06": 2.05}, {"member": "CuInP₂S₆", "note": "In r²SCAN+rVV10, r²SCAN, PBEsol and LDA another form lies lower.", "r²SCAN+rVV10": 2.083, "r²SCAN": 2.055, "PBEsol": 1.72, "PBEsol with spin–orbit coupling": 1.7, "LDA": 1.749, "HSE06": 2.843}], "agreement": {"margin": 0.02, "all methods": {"on_each_member's_sign": {"agree": 2, "disagree": 0}, "on_each_pair's_order": {"agree": 1, "disagree": 0}}, "r²SCAN against r²SCAN+rVV10": {"on_each_member's_sign": {"agree": 2, "disagree": 0}, "on_each_pair's_order": {"agree": 1, "disagree": 0}, "mean_difference": -0.023, "mean_absolute_difference_as_percent_of_the_mean_size": 1.3, "mean_absolute_difference_in_changes_between_members_as_percent_of_their_mean_size": 1.5}, "PBEsol against r²SCAN+rVV10": {"on_each_member's_sign": {"agree": 2, "disagree": 0}, "on_each_pair's_order": {"agree": 1, "disagree": 0}, "mean_difference": -0.386, "mean_absolute_difference_as_percent_of_the_mean_size": 22.1, "mean_absolute_difference_in_changes_between_members_as_percent_of_their_mean_size": 6.8}, "PBEsol with spin–orbit coupling against r²SCAN+rVV10": {"on_each_member's_sign": {"agree": 2, "disagree": 0}, "on_each_pair's_order": {"agree": 1, "disagree": 0}, "mean_difference": -0.424, "mean_absolute_difference_as_percent_of_the_mean_size": 24.3, "mean_absolute_difference_in_changes_between_members_as_percent_of_their_mean_size": 12.2}, "LDA against r²SCAN+rVV10": {"on_each_member's_sign": {"agree": 2, "disagree": 0}, "on_each_pair's_order": {"agree": 1, "disagree": 0}, "mean_difference": -0.386, "mean_absolute_difference_as_percent_of_the_mean_size": 22.1, "mean_absolute_difference_in_changes_between_members_as_percent_of_their_mean_size": 15.5}, "HSE06 against r²SCAN+rVV10": {"on_each_member's_sign": {"agree": 2, "disagree": 0}, "on_each_pair's_order": {"agree": 1, "disagree": 0}, "mean_difference": 0.699, "mean_absolute_difference_as_percent_of_the_mean_size": 40.0, "mean_absolute_difference_in_changes_between_members_as_percent_of_their_mean_size": 18.0}}}]}